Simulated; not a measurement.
{"formula": "TbCoSi3", "space_group": "I4mm", "property": "electron–phonon coupling and superconductivity", "method": {"name": "Harmonic phonons and their coupling to the electrons by linear response in r²SCAN, without spin–orbit coupling, and then the isotropic Eliashberg equations, with an assumed μ* of 0.13, the conventional value (arXiv:cond-mat/9604124), which we take at the phonons' root mean square energy", "program": "our DFT code", "known_error": "In our tests on 39 superconductors it gave 0.3 to 5.5 times the measured transition temperature, and typically 1.3 times, on 20 its λ was typically 1.5 times the value inferred from experiment, and a few metals that hardly superconduct, or don't, got transitions of up to 12 K, but no crystal in those tests has 4f moments."}, "notes": ["The mesh of phonons stands for a supercell 11 Å wide. The electrons' smearing of 0.4 eV, with which the phonons were calculated, can hide a weak charge-density wave. For the sums over the Fermi surface, the phonons and their coupling were interpolated onto a much denser mesh.", "The 4f moments of Tb, which would break the pairs and could remove any transition, are left out.", "A transition temperature of zero means that none was found down to 0.1 K.", "Our own script gets the gap at 0 K, which is Δ and not 2Δ, from the isotropic transition by Mitrović's fit, the coherence length from that gap, and the penetration depth from λ and the plasma energy, as means over directions for a crystal without defects.", "The remaining notes are on the crystal's structure and ground state.", "Tb is calculated as trivalent, with its 4f electrons held in the core, so their moment and levels are left out. Its PAW file is pslibrary's, regenerated with an added f projector that was set by agreement with VASP."], "caution": "Some of these results are doubtful; see the notes after them.", "values": {"electron_phonon_coupling_lambda": 0.34, "lambda_by_the_element_that_moves": {"Tb": 0.06, "Co": 0.07, "Si": 0.21}, "three_lowest_branches_share_of_lambda_percent": 18, "most_strongly_coupled_share_of_the_zone_that_gives_half_of_lambda_percent": 36, "superconducting_temperature_without_4f_moments_K": 0.11, "superconducting_temperature_at_other_mu_star_without_4f_moments_K": {"0.10": 0.37, "0.16": 0}, "superconducting_temperature_anisotropic_without_4f_moments_K": 0.14, "superconducting_temperature_by_mcmillans_formula_without_4f_moments_K": 0.13, "superconducting_temperature_by_allen_and_dynes_formula_without_4f_moments_K": 0.13, "superconducting_gap_without_4f_moments_meV": 0.016, "london_penetration_depth_without_4f_moments_nm": 56, "coherence_length_without_4f_moments_nm": 5700, "sommerfeld_coefficient_with_phonon_enhancement_mJ_per_K2_per_mol_of_formula_units": 4.6, "states_of_both_spins_at_fermi_level_per_eV_per_atom": 0.29, "plasma_energy_eV": 4.1, "root_mean_square_fermi_speed_1e6_m_per_s": 0.59, "coupling_weighted_logarithmic_mean_phonon_energy_meV": 24, "coupling_weighted_root_mean_square_phonon_energy_meV": 30, "lambda_times_mean_square_phonon_energy_meV2": 310, "phonon_energy_below_which_half_of_lambda_lies_meV": 24, "highest_phonon_energy_meV": 53}, "structure": {"cell": {"a": 4.042, "c": 9.482}, "sites": [["Tb", "2a", 0, 0, 0], ["Co", "2a", 0, 0, 0.3434], ["Si", "2a", 0, 0, 0.5754], ["Si", "4b", 0, 0.5, 0.2423]], "relaxed_in": "r²SCAN", "starting_structure": "a calculated one from the Materials Project"}, "ground_state": {"method": "r²SCAN", "program": "our DFT code", "energy_above_hull_meV_per_atom": 0, "magnetic_order_without_4f_moments": "none"}, "notes_on_the_results": {"notes": ["The anisotropic transition temperature is from equations that let the gap vary over the Fermi surface, and follow the density of states away from the Fermi level. At a quarter of that temperature, the middle 90% of the states at the Fermi level have gaps of 0.016 to 0.026 meV, a spread of 49% of their mean. With a transition under 1 K, that spread is unsure, and isn't among the values.", "With an eighth of the points on the mesh for the Fermi surface, λ comes out within 1%, and the transition within 0.1 K. The full mesh's density of states is within 3% of the converged one. The phonons' own mesh wasn't refined. At q = (0.5, 0, 0.5) in the reciprocal axes of the cell that is given, where a distortion would double the primitive cell, the phonons are merely interpolated, so an instability there could be missed."]}, "run_times": {"this_property": ["Our DFT code, r²SCAN single point, 2 runs (5 atoms): 4 s (128 k-points) and 10 s (1,152 k-points) on 4 vCPUs.", "Our DFT code, r²SCAN relaxation (5 atoms, 512 k-points, 2 steps): 10 s on 4 vCPUs (Intel Xeon 6975P-C).", "Our DFT code, r²SCAN DFPT electron–phonon coupling with its ground state, Boltzmann resistivity and Eliashberg equations (5 atoms, 432 k-points, 16-point q-mesh, 8,192-point fine k- and q-mesh): 37 min on 16 vCPUs (AMD EPYC).", "Together these used 10 vCPU-hours."]}}